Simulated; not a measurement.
{"formula": "ScPtCuAu", "space_group": "I-4m2", "property": "plasma frequency and Fermi velocity", "method": {"name": "r²SCAN", "program": "The DFT code and BoltzTraP2 26.3.1", "known_error": "In our tests on 28 metals, its plasma frequencies missed the measured ones by 13% in the median and were mostly too high, most of all in the magnets Fe and FeSn, at 1.7 and 2.6 times the measured."}, "notes": ["BoltzTraP2 interpolated the bands from 301 irreducible k-points. The sums over the Fermi surface are at 300 K, without spin–orbit coupling. The plasma frequency is Drude's, unscreened. All electrons are taken to have one mean free path λ, which isn't calculated. Correlations that make electrons heavier are left out."], "structure": {"cell": {"a": 3.986, "c": 7.934}, "sites": [["Sc", "2a", 0, 0, 0], ["Pt", "2c", 0, 0.5, 0.25], ["Cu", "2b", 0, 0, 0.5], ["Au", "2d", 0, 0.5, 0.75]], "relaxed_in": "r²SCAN", "starting_structure": "a calculated one from the Alexandria database"}, "values": {"plasma_frequency_eV": 4.87, "rms_fermi_velocity_1e5_m_per_s": 6.32, "resistivity_times_mean_free_path_1e-16_ohm_m2": 14.1, "lowest_plasma_frequency_eV": 4.33, "highest_plasma_frequency_eV": 5.81, "resistivity_times_mean_free_path_along_best_axis_1e-16_ohm_m2": 9.37, "resistivity_times_mean_free_path_along_worst_axis_1e-16_ohm_m2": 18.9}, "ground_state": {"method": "r²SCAN", "program": "dft", "energy_above_hull_meV_per_atom": 87, "magnetic_order": "none"}, "notes_on_the_results": {"notes": ["The plasma frequency is 4.33 eV in the ab plane and 5.81 along c, with a root mean square of 4.87. On their own k-mesh, these sums have 0.36 states per eV and atom at the Fermi level.", "The resistivity times λ is 18.9 × 10⁻¹⁶ Ω m² in the ab plane and 9.37 along c, with a harmonic mean of 14.1."]}, "run_times": {"this_property": ["r²SCAN single point with band energies, 3 runs (4 atoms, 800 k-points): from 13 s (bands at 114 k-points) to 29 s (bands at 320 k-points) on 4 vCPUs, summing to 61 s.", "BoltzTraP2, band interpolation and Boltzmann transport, 2 runs (4 atoms, 3 bands): 10 s (114 irreducible k-points) and 12 s (301 irreducible k-points) on 4 vCPUs (AMD EPYC).", "Together these used 5.5 vCPU-minutes."]}}